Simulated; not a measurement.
{"material": "amorphous Si₅₂H₂₅C₂₃ at 2.187 g/cm³", "nominal_atomic_percent": {"C": 23.0, "H": 25.0, "Si": 52.0}, "how_its_cells_were_made": "Learned potentials (NEPs) cooled 6 melts of about 120 atoms (starting temperature 2800 to 3100 K) at 6.1 to 27 K/ps, at the stated density. Of several coolings of each, the amorphous one of lowest energy was annealed by the learned potential PET-MAD. The amorphous ones were 1 from NEP89 and 5 from the NEP fitted to PBEsol. VASP, in r²SCAN+rVV10 without spin, then relaxed each glass's atoms at 0 K. Springs hindered gas molecules from forming while it was hot. The density is an input. So fast a quench leaves far more dangling bonds than a real film has, and the composition may really crystallise or unmix.", "remarks": ["Some of these results are doubtful; see the notes after them."], "cell": "Number 1 of 6. One cell's values scatter about the glass's.", "atoms_in_the_cell": {"C": 28, "H": 30, "Si": 63}, "structure": {"method": "A learned potential's quench, last relaxed in r²SCAN+rVV10 by our DFT code.", "cubic_cell_side_angstrom": 11.749, "positions_angstrom": {"C": [[9.34, 7.34, 1.88], [2.57, 11.05, 1.0], [8.84, 7.4, 4.86], [2.33, 8.4, 2.62], [6.97, 9.12, 3.14], [11.41, 9.89, 5.95], [11.69, 9.58, 0.91], [8.25, 10.17, 5.8], [1.87, 0.69, 5.71], [9.41, 7.98, 7.66], [11.64, 6.64, 6.04], [2.19, 8.05, 5.67], [2.67, 8.4, 11.46], [9.38, 4.88, 6.78], [0.32, 2.45, 3.43], [1.23, 5.32, 3.37], [0.82, 11.17, 3.34], [0.39, 6.81, 0.71], [10.68, 0.86, 5.54], [10.51, 2.32, 8.37], [0.88, 11.72, 8.66], [0.12, 8.7, 9.7], [11.15, 4.38, 1.0], [0.47, 3.68, 6.1], [11.43, 7.84, 3.51], [10.32, 4.88, 3.94], [9.76, 10.25, 3.2], [9.83, 10.95, 8.38]], "H": [[10.62, 3.57, 0.5], [6.47, 1.94, 4.41], [4.55, 7.3, 9.65], [8.72, 9.07, 0.14], [4.8, 8.77, 1.4], [4.05, 4.49, 11.66], [5.33, 9.36, 9.28], [11.52, 4.81, 8.47], [6.86, 7.79, 0.57], [6.83, 6.45, 2.52], [3.39, 4.04, 2.13], [4.4, 0.12, 6.56], [9.62, 5.99, 11.24], [3.06, 3.57, 4.45], [3.93, 5.69, 3.8], [3.92, 6.54, 1.36], [4.07, 9.41, 7.15], [9.43, 2.98, 1.7], [6.65, 10.26, 0.11], [0.17, 5.2, 10.33], [6.72, 2.38, 6.69], [4.71, 10.25, 11.15], [6.4, 0.36, 5.98], [3.63, 11.24, 8.34], [5.77, 3.14, 11.54], [9.31, 8.07, 10.36], [4.24, 1.71, 4.85], [10.56, 6.28, 9.37], [8.48, 1.1, 7.12], [6.22, 1.36, 8.37]], "Si": [[5.54, 0.99, 1.8], [5.6, 1.67, 11.27], [9.03, 3.01, 9.69], [1.46, 0.8, 0.3], [8.13, 10.42, 11.68], [9.94, 0.86, 7.36], [9.72, 9.73, 6.94], [5.63, 8.62, 4.43], [9.02, 4.1, 5.08], [0.33, 8.26, 5.21], [3.15, 7.15, 10.15], [7.08, 6.89, 5.39], [11.59, 4.07, 2.76], [7.54, 0.07, 5.05], [1.01, 7.0, 2.55], [0.76, 5.14, 11.7], [11.17, 11.21, 0.1], [3.43, 0.35, 2.31], [3.27, 1.59, 10.64], [1.12, 11.07, 6.84], [1.03, 1.16, 2.52], [9.21, 1.74, 4.76], [2.44, 11.26, 4.29], [3.22, 10.16, 11.24], [2.46, 3.27, 9.24], [8.21, 10.97, 9.4], [10.55, 8.84, 2.22], [6.73, 4.58, 4.71], [0.14, 5.17, 4.94], [6.66, 9.31, 8.64], [2.89, 4.91, 10.84], [8.53, 9.21, 4.25], [0.45, 1.98, 5.2], [3.53, 7.98, 1.3], [7.21, 1.36, 9.5], [10.34, 6.15, 0.76], [11.05, 11.0, 4.45], [6.21, 3.77, 6.83], [1.59, 8.02, 8.71], [9.9, 6.68, 3.55], [8.78, 1.94, 2.5], [10.28, 7.72, 9.3], [6.56, 9.65, 6.35], [3.14, 8.8, 4.28], [0.34, 1.77, 9.32], [0.74, 8.35, 11.51], [2.95, 4.63, 3.42], [3.99, 3.21, 7.42], [6.85, 11.03, 2.87], [9.85, 6.71, 6.41], [7.47, 7.66, 1.92], [6.59, 2.67, 3.1], [2.63, 11.46, 9.41], [2.59, 9.29, 7.05], [3.61, 1.3, 6.14], [11.35, 10.59, 9.5], [9.15, 11.49, 1.78], [7.99, 4.74, 8.11], [2.02, 4.29, 6.98], [1.53, 6.66, 6.87], [7.61, 7.26, 7.89], [10.89, 3.93, 7.46], [1.39, 10.0, 2.0]]}}, "density": {"method": "It's an input.", "g_per_cm3": 2.19}, "pressure": {"method": "The static pressure at that density, in r²SCAN+rVV10 by our DFT code.", "known_error": "It was within 1.5 GPa of VASP's in 19 films. It depends on the quench, and isn't a prediction of a deposited film's stress.", "gpa": -1.1}, "thermal_conductivity": {"method": "Calculated by the harmonic theory of Allen and Feldman, in r²SCAN+rVV10 without spin, by our plane-wave PAW DFT code. That relaxed the cell's atoms again at its volume, to 0.003 eV/Å, and found its force constants by perturbation theory, at 500 eV and the k-point (¼, ¼, ¼). They were interpolated to 4×4×4 wavevectors. The long-ranged forces of the Born charges are left out in this cell, where the filled and empty levels at that k-point, which may be a defect's, lie within 0.5 eV, and the levels there are smeared by 0.05 eV. A mode's diffusivity sums its couplings to the others by the heat flux, and we gave that sum's delta function a Gaussian's standard deviation of 1.4 meV, which is four spacings of the lower half of the modes. The modes have Bose–Einstein statistics, and the structure is frozen at every temperature. Anharmonicity, the long free paths of sound waves, any electrons' heat and a film's interfaces are left out.", "known_error": "It failed its check, and can read far too low. For 17 films of silicon nitride, silicon and carbon at room temperature, it gave a median 0.7 of the measured value, and 0.4 to 1.0 for eight in ten. It told them apart no better than one constant does. Hydrogenated silicon came out at a third of the measured value, and a bulk diamond-like carbon at under a tenth. Three carbon films read 0.8 to 1.5 at room temperature, and 0.4 to 0.9 at 100 K.", "cautions": ["Some of these results are doubtful; see the notes after them."], "at_300_k_w_per_m_k": 0.633, "along_x_y_and_z_at_300_k_w_per_m_k": [0.439, 0.774, 0.685], "by_temperature_w_per_m_k": {"100 K": 0.307, "150 K": 0.44, "200 K": 0.53, "250 K": 0.591, "300 K": 0.633, "400 K": 0.684, "500 K": 0.713, "600 K": 0.73}, "notes_on_the_results": {"cautions": ["In this cell, halving or doubling the Gaussian changes the value at 100 K by 12%."]}}, "notes_on_the_results": {"remarks": ["The cells together hold free molecules, which a real film might lose: 1 CH4."]}, "run_times": ["r²SCAN+rVV10 relaxation, perturbation theory and Allen–Feldman sums in our DFT code (121 atoms): 815 s on 16 vCPUs (AMD EPYC)."]}